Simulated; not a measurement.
{"property": "how strain changes a point defect's energies", "host": "B2 NiAl", "formula": "NiAl", "defect": "P on a site of Ni", "symbol": "P_Ni", "method": "Plane-wave PAW DFT, in a supercell of 128 sites with 6×6×6 k-points, Methfessel–Paxton smearing of 0.2 eV and the defect's own symmetry, at 0 K and without vibrations, dispersion or spin–orbit coupling. It started on that site and was rattled and relaxed, and no other site was searched. PBEsol relaxed the atoms to 0.005 eV/Å without strain, and to 0.01 at each strain of the series. r²SCAN and RPBE each moved the atoms again, without strain. Each method has its own lattice and elastic constants, and its cutoff's middle is 390 eV in PBEsol, 570 eV in r²SCAN and 390 eV in RPBE. Each relaxed cell was searched for lower electronic states of that symmetry. A strained one starts from the unstrained structure and magnetic order, so another form may come lower under strain. Dipoles come from the stress less the perfect supercell's, averaged over the defect's own symmetry.", "known_error": "On about 4×4×4 k-points the main method (PBEsol, or RPBE in Fe, Co and Ni) missed 63 measured volumes of solutes and vacancies in elemental metals by just over 25% of their mean size on average, with every clear sign right, which narrowly fails a mark that was set beforehand. It was worst in iron and for both vacancies that were checked, whose contractions came out about twice the measured ones. No compound was checked. The series' departures from straight lines depend on the k-mesh, and are unsure.", "definitions": "Strain and stress are positive in tension. The conventional cell's a lies along x and its b in the plane of x and y, and tensors are listed as xx, yy, zz, yz, xz and xy. The elastic dipole is minus the formation energy's slope in the strain, with the atoms' chemical potentials fixed. The relaxation volume is that energy's slope in the pressure, where 1 Å³ is 6.24 meV/GPa. It's the crystal's change of volume at a fixed number of sites. An atom's listed neighbours are only its nearest, and may leave out bonds that are over about a tenth longer. Under biaxial strain the crystal is a film on the named plane with a free face, and under uniaxial stress a bar along the named direction with free sides, both by linear elasticity.", "notes": [], "host_crystal": {"space_group": "Pm-3m", "a_b_c_Å": {"PBEsol": [2.862, 2.862, 2.862], "r²SCAN": [2.864, 2.864, 2.864], "RPBE": [2.916, 2.916, 2.916]}, "volume_per_atom_Å3": {"PBEsol": 11.72, "r²SCAN": 11.74, "RPBE": 12.4}, "bulk_modulus_GPa": {"PBEsol": 173, "r²SCAN": 176, "RPBE": 149}, "elastic_constants_in_PBEsol_GPa": {"C11": 225, "C12": 147, "C44": 128}}, "structure_in_PBEsol": {"point_group_within_0.04_Å": "m-3m", "in_words": "One P has 8 Al at 2.55 Å, and lies on a site of Ni, which in the perfect crystal has 8 neighbours at a mean 2.48 Å.", "nearest_atoms_Å": ["P 0.00 0.00 0.00", "Al 1.47 1.47 1.47", "Al -1.47 1.47 1.47", "Al -1.47 -1.47 1.47", "Al 1.47 1.47 -1.47", "Al -1.47 1.47 -1.47", "Al 1.47 -1.47 1.47", "Al -1.47 -1.47 -1.47", "Al 1.47 -1.47 -1.47"]}, "Bader_charges_and_volumes_in_PBEsol": "P -1.86 e and 20.2 Å³; the perfect host's Al +1.74 e and 6.2 Å³; the perfect host's Ni -1.74 e and 17.2 Å³", "elastic_dipole_eV": {"PBEsol": [5.4, 5.4, 5.4, 0.0, 0.0, 0.0], "r²SCAN": [5.5, 5.5, 5.5, 0.0, 0.0, 0.0], "RPBE": [4.8, 4.8, 4.8, 0.0, 0.0, 0.0]}, "relaxation_volume_Å3": {"PBEsol": 5.0, "r²SCAN": 5.0, "RPBE": 5.2}, "slopes_of_the_formation_energy": {"meV_per_%_of_biaxial_strain": {"(0 0 1)": {"PBEsol": -38, "r²SCAN": -40, "RPBE": -33}}, "meV_per_%_of_strain_under_uniaxial_stress": {"[1 0 0]": {"PBEsol": -11, "r²SCAN": -12, "RPBE": -10}}}, "agreement_of_the_methods": "Each of the defect's volumes and slopes has 3 methods. Of the 3 that aren't close to zero, they agree on every sign, and their range is a median 16% of the largest size.", "series_in_PBEsol": {"hydrostatic_pressure": {"volume_change_%": [-1.5, 0.0, 1.5], "pressure_GPa": [2.68, 0.0, -2.5], "defect": {"change_in_formation_energy_meV": [82, 0, -81], "mean_distance_from_P_to_its_8_nearest_Al_Å": [2.54, 2.554, 2.568]}}, "biaxial_strain_on_(0 0 1)": {"strain_%": [-2.0, -1.0, 0.0, 1.0, 2.0], "stress_GPa": [-3.42, -1.75, 0.0, 1.86, 3.87], "volume_change_per_unit_strain": 0.69, "defect": {"change_in_formation_energy_meV": [58, 37, 0, -43, -99], "mean_distance_from_P_to_its_8_nearest_Al_Å": [2.542, 2.548, 2.554, 2.561, 2.569]}}, "uniaxial_stress_along_[1 0 0]": {"strain_%": [-1.0, 0.0, 1.0], "stress_GPa": [-1.16, 0.0, 1.02], "volume_change_per_unit_strain": 0.21, "defect": {"change_in_formation_energy_meV": [9, 0, -12], "mean_distance_from_P_to_its_8_nearest_Al_Å": [2.552, 2.554, 2.556]}}}, "run_times": ["PBEsol relaxation, in the DFT code (128 atoms): 47 s on 32 vCPUs (AMD EPYC 9755).", "PBEsol relaxation and search for lower states of the perfect supercell, in the DFT code (128 atoms): 56 s on 32 vCPUs (AMD EPYC).", "PBEsol relaxation and search for lower states, in the DFT code (128 atoms): 85 s on 32 vCPUs (Intel Xeon).", "PBEsol relaxations and searches for lower states under strain of the perfect supercell, in the DFT code, 3 runs (128 atoms): 116 to 393 s each on 32 vCPUs (AMD EPYC).", "PBEsol relaxations and searches for lower states under strain, in the DFT code, 3 runs (128 atoms): 251 to 1,393 s each on 32 vCPUs (AMD EPYC 9755, Intel Xeon).", "r²SCAN relaxation and search for lower states of the perfect supercell, in the DFT code (128 atoms): 123 s on 32 vCPUs (AMD EPYC).", "r²SCAN relaxation and search for lower states, in the DFT code (128 atoms): 201 s on 32 vCPUs (Intel Xeon).", "RPBE relaxation and search for lower states of the perfect supercell, in the DFT code (128 atoms): 76 s on 32 vCPUs (AMD EPYC).", "RPBE relaxation and search for lower states, in the DFT code (128 atoms): 97 s on 32 vCPUs (Intel Xeon)."]}